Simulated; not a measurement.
{"formula": "HfTa2Ru3", "space_group": "P4/mmm", "property": "plasma frequency and Fermi velocity", "method": {"name": "r²SCAN", "program": "The DFT code and BoltzTraP2 26.3.1", "known_error": "In our tests on 28 metals, its plasma frequencies missed the measured ones by 13% in the median and were mostly too high, most of all in the magnets Fe and FeSn, at 1.7 and 2.6 times the measured."}, "notes": ["BoltzTraP2 interpolated the bands from 1280 irreducible k-points. The sums over the Fermi surface are at 300 K, without spin–orbit coupling. The plasma frequency is Drude's, unscreened. All electrons are taken to have one mean free path λ, which isn't calculated. Correlations that make electrons heavier are left out.", "These are the figures of the magnetic order that is given, and can change much with that order.", "The remaining notes are on the crystal's structure and ground state.", "The magnetic orders were compared without spin–orbit coupling, which is strong on Ru, and can change which is lowest.", "r²SCAN can give a metal moments that are too large, or that the real one lacks, and can choose the wrong order."], "caution": "The crystal's structure or ground state is in some doubt; see the notes after the results.", "values": {"plasma_frequency_eV": 4.67, "rms_fermi_velocity_1e5_m_per_s": 4.06, "resistivity_times_mean_free_path_1e-16_ohm_m2": 10.3, "lowest_plasma_frequency_eV": 4.08, "highest_plasma_frequency_eV": 4.93, "resistivity_times_mean_free_path_along_best_axis_1e-16_ohm_m2": 9.22, "resistivity_times_mean_free_path_along_worst_axis_1e-16_ohm_m2": 13.5, "spin_polarisation_of_current_percent": 17}, "structure": {"cell": {"a": 3.172, "c": 9.608}, "sites": [["Hf", "1a", 0, 0, 0], ["Ta", "2g", 0, 0, 0.3362], ["Ru", "1d", 0.5, 0.5, 0.5], ["Ru", "2h", 0.5, 0.5, 0.1733]], "relaxed_in": "r²SCAN", "starting_structure": "a calculated one from the Alexandria database"}, "ground_state": {"method": "r²SCAN", "program": "dft", "energy_above_hull_meV_per_atom": 67, "magnetic_order": "ferromagnetic", "kind_of_order_is_decided_in_this_method": false}, "notes_on_the_results": {"notes": ["The plasma frequency is 4.93 eV in the ab plane and 4.08 along c, with a root mean square of 4.67.", "The resistivity times λ is 9.22 × 10⁻¹⁶ Ω m² in the ab plane and 13.5 along c, with a harmonic mean of 10.3.", "The mean plasma frequency is 3.57 eV for the majority spin and 3.00 eV for the minority spin, which add in squares. In these sums the two spins have 0.67 and 0.15 states per eV and atom, with root-mean-square velocities of 3.44 and 6.16 × 10⁵ m/s. With one relaxation time, the current's spin polarisation is 17%, in favour of the majority spin.", "The remaining notes are on the crystal's structure and ground state.", "The magnetic order is undecided, since the lowest states are too close to rank with confidence."]}, "run_times": {"this_property": ["r²SCAN single point with band energies, 8 runs (6 atoms, 1,024 k-points, spin-polarised): from 8 s (bands at 84 k-points) to 36 s (bands at 640 k-points) on 16 vCPUs, summing to 2.8 min.", "BoltzTraP2, band interpolation and Boltzmann transport, 4 runs (6 atoms): from 9 s (15 bands, 84 irreducible k-points) to 21 s (14 bands, 1,280 irreducible k-points) on 4 vCPUs (AMD EPYC), summing to 50 s.", "Together these used 47 vCPU-minutes."]}}